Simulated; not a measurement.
{"formula": "AuCrSnSe3", "space_group": "Cmcm", "property": "electric field gradients and quadrupole couplings", "method": {"name": "r²SCAN", "program": "dft", "known_error": "These runs use the DFT code's usual PAW data, as the ground state did."}, "notes": ["The gradients are for atoms at rest. Vzz is the tensor's principal value of largest size. A coupling is the size of eQVzz/h, for the isotope's tabulated quadrupole moment Q (Stone, IAEA, INDC(NDS)-0833, 2021). A site's number counts its element's sites in the structure's order.", "Spin–orbit coupling is left out, which can move the gradients at and beside Au and Sn. In our tests it moved some heavy elements' by next to nothing, and Bi's in Bi₂Se₃ by over half.", "The gradients are those of the magnetic state, whose order, uneven filling of the orbitals or slight distortion can give a site a gradient or an asymmetry that the structure's symmetry forbids. Where it makes a site's atoms differ, the largest is given. An NQR line leaves out the hyperfine field of that order, which would split it.", "The remaining notes are on the crystal's structure and ground state.", "Without a U, r²SCAN can turn an insulating sulfide or selenide with moments into a metal, as r²SCAN did GaV₄S₈ in our tests, though most such metals had no gap in HSE06 either.", "r²SCAN can give a metal moments that are too large, or that the real one lacks, and can choose the wrong order."], "caution": "Some of these results are doubtful; see the notes after them.", "structure": {"cell": {"a": 3.833, "b": 14.097, "c": 10.311}, "sites": [["Au", "4c", 0, 0.3368, 0.25], ["Cr", "4a", 0, 0, 0], ["Sn", "4c", 0, 0.6854, 0.25], ["Se", "4c", 0, 0.0432, 0.25], ["Se", "8f", 0, 0.3795, 0.0185]], "relaxed_in": "r²SCAN", "starting_structure": "a calculated one from the Open Quantum Materials Database"}, "values": {"sites": {"Au": {"Vzz_1e21_V_per_m2": -35.8, "asymmetry": 0.07, "Vzz_axis": "along c", "isotope": "197Au", "quadrupole_coupling_size_MHz": 473, "highest_NQR_line_MHz": 237}, "Cr": {"Vzz_1e21_V_per_m2": 3.74, "asymmetry": 0.27, "isotope": "53Cr", "quadrupole_coupling_size_MHz": 13.5, "highest_NQR_line_MHz": 6.86}, "Sn": {"Vzz_1e21_V_per_m2": 13.2, "asymmetry": 0.85}, "Se1": {"Vzz_1e21_V_per_m2": 4.94, "asymmetry": 0.79}, "Se2": {"Vzz_1e21_V_per_m2": 14.8, "asymmetry": 0.15}}}, "ground_state": {"method": "r²SCAN", "program": "dft", "energy_above_hull_meV_per_atom": 43, "magnetic_order": "ferromagnetic"}, "notes_on_the_results": {"notes": ["By Löwdin's projections in the DFT code, Au's d orbitals hold 9.65 electrons, and dxy + dx²−y² − (dxz + dyz)/2 − dz² is +0.14, with z along the axis of Vzz. These counts move charge from anions to cations, so they compare only between sites with like neighbours, and to about 0.03 electron. A positive imbalance makes Vzz more positive, but uneven p orbitals, which aren't counted, often outweigh it.", "The gradient at Au is less sure than the known error says. Those of linear gold(I) were 11 to 38% too small, and those of square-planar gold(III) up to 1.9 mm/s off, most of all where the measured one is near zero.", "At Cr, Sn, Se1 and Se2, a coarser mesh of k-points may change the gradient by up to a quarter, or by 0.04 × 10²¹ V/m² where it is small.", "Where the asymmetry is near 1, Vzz's sign and axis say little."]}, "run_times": {"this_property": ["r²SCAN single point with electric field gradients (12 atoms, 800 k-points, spin-polarised): 2.2 min on 16 vCPUs (Intel Xeon).", "r²SCAN single point with electric field gradients on a coarser k-mesh as a check (12 atoms, 432 k-points, spin-polarised): 81 s on 16 vCPUs (Intel Xeon).", "r²SCAN single point (12 atoms, 432 k-points, spin-polarised): 36 s on 16 vCPUs (AMD EPYC).", "Together these used 66 vCPU-minutes."]}}